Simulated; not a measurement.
{"formula": "SrIr3B2", "space_group": "P6/mmm", "property": "plasma frequency and Fermi velocity", "method": {"name": "r²SCAN", "program": "The DFT code and BoltzTraP2 26.3.1", "known_error": "In our tests on 28 metals, its plasma frequencies missed the measured ones by 13% in the median and were mostly too high, most of all in the magnets Fe and FeSn, at 1.7 and 2.6 times the measured."}, "notes": ["BoltzTraP2 interpolated the bands from 228 irreducible k-points. The sums over the Fermi surface are at 300 K, without spin–orbit coupling. The plasma frequency is Drude's, unscreened. All electrons are taken to have one mean free path λ, which isn't calculated. Correlations that make electrons heavier are left out."], "structure": {"cell": {"a": 5.686, "c": 2.934}, "sites": [["Sr", "1a", 0, 0, 0], ["Ir", "3g", 0.5, 0, 0.5], ["B", "2c", "1/3", "2/3", 0]], "relaxed_in": "r²SCAN", "starting_structure": "a calculated one, made by putting other elements into a structure from the Materials Project or the Crystallography Open Database and relaxing it with the learned potential PET-OMat"}, "values": {"plasma_frequency_eV": 4.0, "rms_fermi_velocity_1e5_m_per_s": 7.1, "resistivity_times_mean_free_path_1e-16_ohm_m2": 22.8, "lowest_plasma_frequency_eV": 3.86, "highest_plasma_frequency_eV": 4.08, "resistivity_times_mean_free_path_along_best_axis_1e-16_ohm_m2": 22.3, "resistivity_times_mean_free_path_along_worst_axis_1e-16_ohm_m2": 23.9}, "ground_state": {"method": "r²SCAN", "program": "dft", "energy_above_hull_meV_per_atom": 34, "magnetic_order": "none"}, "notes_on_the_results": {"notes": ["The plasma frequency is 4.08 eV in the ab plane and 3.86 along c, with a root mean square of 4.00. On their own k-mesh, these sums have 0.17 states per eV and atom at the Fermi level.", "The resistivity times λ is 22.3 × 10⁻¹⁶ Ω m² in the ab plane and 23.9 along c, with a harmonic mean of 22.8."]}, "run_times": {"this_property": ["r²SCAN single point with band energies, 3 runs (6 atoms, 637 k-points): from 8 s (bands at 90 k-points) to 13 s (bands at 228 k-points) on 4 vCPUs (AMD EPYC), summing to 29 s.", "BoltzTraP2, band interpolation and Boltzmann transport, 2 runs (6 atoms, 2 bands): 6 s (90 irreducible k-points) and 6 s (228 irreducible k-points) on 4 vCPUs (Intel Xeon).", "Together these used 2.7 vCPU-minutes."]}}